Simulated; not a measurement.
{"formula": "ZrCuGe2", "space_group": "P4/nmm", "property": "surface energy and work function", "of": {"face": "(1 1 2)", "termination": "Ge, with Zr2Cu2Ge2 at 0.37 Å beneath it as cut"}, "method": {"name": "r²SCAN on a slab", "program": "dft", "known_error": "In our r²SCAN tests, work functions were 0.2 eV too low on average and up to 0.7 (37 faces of 16 crystals), and five elements' mean surface energies within 21% of measurement; compounds' are untested."}, "notes": ["The surface stress is rough: in our test on one face of a metal, it went from 0.8 to 1.9 N/m with the mesh and the thickness.", "The slab is bare and stoichiometric. A learned potential (PET-OMat) chose its cut and starting positions, from which r²SCAN relaxed it. A reconstruction may have been missed, and no other thickness was tried."], "values": {"surface_energy_J_per_m2": 1.54, "work_function_eV": 4.46, "tensile_surface_stress_averaged_over_directions_N_per_m": 1.8, "outer_atoms_move_out_from_slab_middle_A": {"Ge": 0.11}}, "structure": {"origin_choice": 2, "cell": {"a": 3.788, "c": 9.2}, "sites": [["Zr", "2c", 0.25, 0.25, 0.2624], ["Cu", "2a", 0.75, 0.25, 0], ["Ge", "2b", 0.75, 0.25, 0.5], ["Ge", "2c", 0.25, 0.25, 0.8293]], "relaxed_in": "r²SCAN", "starting_structure": "a calculated one from the Materials Project", "slab": {"atoms": 40, "thickness_A": 11.6, "surface_cell": {"a": 5.36, "b": 10.65, "gamma": 90.0}}}, "ground_state": {"method": "r²SCAN", "program": "dft", "energy_above_hull_meV_per_atom": 0, "magnetic_order": "none"}, "notes_on_the_results": {"notes": ["The cut breaks 14.0 Zr–Ge (2.81 to 2.89 Å), 7.0 Cu–Ge (2.46 Å), 7.0 Zr–Cu (3.07 Å), 3.5 Cu–Cu (2.68 Å) and 3.5 Ge–Ge (2.68 Å) bonds per nm², for the two new faces together."]}, "run_times": {"this_property": ["The learned potential PET-OMat, first guess at the structure, which DFT may not use (8 atoms): 12 s on 4 vCPUs (AMD EPYC).", "The learned potential PET-OMat, screening and relaxations of candidate slabs, 3 runs (at most 112 atoms): from 25 s (1 face) to 2.0 min (12 faces) on 16 vCPUs, summing to 2.9 min.", "r²SCAN relaxation in a fixed cell, 4 runs (cell with vacuum): from 27 s (16 atoms, 100 k-points, 4 steps) to 66 s (40 atoms, 28 k-points, 5 steps) on 16 vCPUs (AMD EPYC), summing to 3.0 min.", "r²SCAN single point, 5 runs: from 18 s (16 atoms, 225 k-points, cell with vacuum) to 67 s (40 atoms, 66 k-points, cell with vacuum) on 16 vCPUs (AMD EPYC), summing to 3.2 min.", "r²SCAN single point, 3 runs (8 atoms): from 30 s (1,800 k-points) to 2.0 min (1,848 k-points) on 4 vCPUs (AMD EPYC), summing to 3.3 min.", "Together these used 2.7 vCPU-hours.", "These runs were for 4 cuts of its faces together."]}}